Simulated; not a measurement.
{"property": "hyperfine couplings of a paramagnetic defect, as ESR and ENDOR would see them", "host": "α-Al₂O₃", "formula": "Al2O3", "defect": "C on a site of Al next to C on a site of O", "symbol": "C_Al–C_O", "charge": 0, "spin_S": "1/2", "method": "Every coupling is calculated by DFT, and not measured, in the plane-wave PAW program VASP 6.6.1 (a patched build), with the tensors as in Szász, Hornos, Marsman and Gali (Phys. Rev. B 88, 075202). Each is under its method's name: the screened hybrid HSE06; DD-PBE0, an unscreened hybrid with a share of 1/ε∞ = 0.322 of exact exchange (with ε∞ from r²SCAN in our DFT code); the meta-GGA r²SCAN; or the GGA PBEsol. With less exact exchange a trapped carrier tends to spread further. The cell has 190 sites, on r²SCAN's lattice from our DFT code, with the Γ point alone, a cutoff of 400 eV and the PAW files Al_GW, C and O. The starting structure and the spin came from an earlier search over sites, shapes and spins, in r²SCAN and HSE06 in our DFT code. HSE06 relaxed it at that spin, aiming at forces under 0.05 eV/Å. Each method was then made self-consistent at that one structure and spin, from HSE06's orbitals. The contact term includes VASP's perturbative term for the core's polarisation at C and O, which VASP finds with a GGA's potential in every method. It leaves out the frozen core's polarisation at Al. The calculation is scalar-relativistic, with no spin–orbit coupling, and so has no g shift and no orbital term. It has no vibrations either. Nuclear spins, moments and abundances are from EasySpin's table, after Stone (IAEA INDC(NDS)-0658 and 0650).", "lab_check": "For nuclei other than transition-metal guests' own, the method passed its check against 73 measured couplings of 45 centres: HSE06's median error in a coupling's size was 7%, with 65 within 30%. DD-PBE0's was 7%, r²SCAN's 10% and PBEsol's 19%. HSE06's median error in 16 measured quadrupole couplings' sizes was 8%, and 58 of 71 centres had the point group of their source's model. Signs weren't checked, and many of the measured values were read from abstracts or from others' tables. Another 8 measured centres have no finished calculation.", "known_error": "In tests in HSE06 on a few centres, the largest coupling of the atom with the most spin changed by up to 7% in a cell twice as large (5 centres, in SiC, AlN, Si₃N₄ and HfO₂), by up to 3% with a higher cutoff and finer grids (9 centres), and by under 1% when relaxed further (10). In the first two of those tests, weaker couplings changed by up to 11% and 6%. All of those were at the Γ point. For five more centres in smaller cells of InGaZnO₄, In₂O₃ and ZnO, three of them at a mean-value point, the higher cutoff and finer grids changed none by over 4%. In narrower gaps the spin reaches further, and the errors are larger: for Se⁺ in Si, in PBEsol, 512 sites on a mesh changed the nearest Si's coupling by about 20%, and a weaker one by over a factor of two. Each PAW file was tested on a few small radicals or free ions, against all-electron X2C in PySCF in the same functional, with the coupling's operator by our own code. Each isotope below has VASP's error in a for the worst test with s-like spin, and for the worst with pure p or d spin, whose a comes from polarisation alone, where there was such a test. Those errors are percentages of the all-electron HSE06 value, and a positive one lies on the side away from zero. With p or d spin, much of r²SCAN's and PBEsol's difference from HSE06 in a is this error in the core's treatment, so b and the atoms' spins compare the functionals more fairly. The field gradients weren't tested in that way. Quadrupole couplings of B, Zn, Ga, Ge and In may be somewhat off. Searching 61 defects again, with three times the random moves, found a lower state at 7 of their 183 stable charges (4%).", "definitions": "Couplings are for H = S·A·I, with the state's whole spin S, and include the sign of the isotope's magnetic moment. The isotropic part a is the contact term. The axial part b is half of the dipolar principal value of largest size, so an axial tensor has a + 2b along its axis and a − b across it. At g = 2, 28.0 MHz splits a line by 1 mT. Vzz is the electric field gradient's principal value of largest size, and η is |Vxx − Vyy|/|Vzz|. In the methods other than HSE06, b and Vzz are from the principal values whose axes lie nearest to HSE06's. An atom's spin is the net spin, in electrons, of all the space that is nearer to it than to any other atom, so a vacancy's is shared among its neighbours. The parts by angular momentum are those within its PAW sphere, which misses much of a diffuse orbital and can take in some of a neighbour's. Places are in Å from the defect's middle. They and the axes are in the Cartesian frame of the primitive cell below. A small v is a vacancy.", "notes": ["The quadrupole coupling of Al may be somewhat too small, through its PAW file."], "structure_in_HSE06": {"in_words": "One C lies 0.37 Å from a 4-fold site of O, with 1 C at 1.34 Å, 3 Al at 2.06 to 2.23 Å and 3 O at 2.36 to 2.60 Å. One C lies 0.85 Å from a 6-fold site of Al, with 1 C at 1.34 Å and 2 O at 1.36 to 1.37 Å. Those two atoms are 1.34 Å apart.", "atoms_as_element_x_y_z_spin": ["C -0.67 -0.02 -0.01 0.69", "C 0.67 0.02 0.01 0.00", "O 1.34 1.21 0.03 0.02", "O 1.42 -1.12 0.08 0.03", "Al -1.79 1.45 0.91 0.05", "Al -1.65 -1.33 -1.40 0.01", "Al -1.80 -1.37 1.36 0.03", "O -1.02 -2.60 0.01 0.05"]}, "spin_on_all_atoms_by_element": {"HSE06": {"Al": 0.09, "C": 0.7, "O": 0.21}, "DD-PBE0": {"Al": 0.09, "C": 0.71, "O": 0.2}, "r²SCAN": {"Al": 0.08, "C": 0.69, "O": 0.23}, "PBEsol": {"Al": 0.09, "C": 0.65, "O": 0.26}}, "isotopes": {"¹³C": {"I": "1/2", "γ/2π_MHz/T": 10.708, "natural_abundance_percent": 1.07, "tests_on_radicals": {"with s-like spin": {"all_electron_a_in_HSE06_MHz": 288, "VASP's_error_percent": {"HSE06": 1, "r²SCAN": 9, "PBEsol": 5}}, "with pure p spin": {"all_electron_a_in_HSE06_MHz": 83.2, "VASP's_error_percent": {"HSE06": 5, "r²SCAN": 40, "PBEsol": 19}}, "VASP's_error_in_b_in_HSE06_percent": 3}}, "²⁷Al": {"I": "5/2", "γ/2π_MHz/T": 11.103, "Q_barn": 0.1466, "natural_abundance_percent": 100.0, "tests_on_radicals": {"with s-like spin": {"all_electron_a_in_HSE06_MHz": 640, "VASP's_error_percent": {"HSE06": -1, "r²SCAN": -5, "PBEsol": 0}}, "with pure p spin": {"all_electron_a_in_HSE06_MHz": -118, "VASP's_error_percent": {"HSE06": 4, "r²SCAN": 11, "PBEsol": -4}}, "VASP's_error_in_b_in_HSE06_percent": 0}}, "¹⁷O": {"I": "5/2", "γ/2π_MHz/T": -5.774, "Q_barn": -0.0256, "natural_abundance_percent": 0.038, "tests_on_radicals": {"with s-like spin": {"all_electron_a_in_HSE06_MHz": -275, "VASP's_error_percent": {"HSE06": 3, "r²SCAN": 15, "PBEsol": 6}}, "with pure p spin": {"all_electron_a_in_HSE06_MHz": -58.8, "VASP's_error_percent": {"HSE06": 5, "r²SCAN": 69, "PBEsol": 19}}, "VASP's_error_in_b_in_HSE06_percent": 2}}}, "about_the_shells": "No symmetry was imposed on the runs. The approximate point group has those of the crystal's operations that keep the nearby atoms within 0.07 Å (0.2 Å in a flexible network, if its bonds match), and the main spins and their couplings within 15%, in HSE06 or on a mesh if one was run. Spins and tensors are averaged over it, since the supercell and its k-point often have less symmetry than the defect. Where they split like nuclei by more than that, the group found is too low. A shell is the nuclei of one element that lie about as far from the defect's middle and whose principal values match within about 5% of the largest, by symmetry or by chance. Its values are their mean, and its place, neighbours and axis are those of one of them. Only the defect's own atoms, those with the most spin and the most strongly coupled are given, and none that lies nearly as close to the defect's image in the next cell. The values are for one frozen structure, whose spin can be gathered on fewer atoms than ESR finds. A real centre that hops or tunnels between like distortions shows their average, and one on another of the host's sites may differ.", "approximate_point_group": "C1", "shells": [{"nucleus": "¹³C", "count": 1, "role": "the defect's own and the one with the most spin in HSE06", "place_Å": "-0.67 -0.02 -0.01", "neighbours": "1 C at 1.34 Å and 3 Al at 2.06 to 2.23 Å", "spin_on_each_atom": {"HSE06": 0.695, "DD-PBE0": 0.707, "r²SCAN": 0.691, "PBEsol": 0.639}, "spin_in_its_sphere_in_HSE06": {"s": 0.02, "p": 0.386}, "isotropic_a_MHz": {"HSE06": 46.2, "DD-PBE0": 48.9, "r²SCAN": 98.7, "PBEsol": 40.0}, "core's_part_of_a_in_HSE06_MHz": -79.6, "axial_b_MHz": {"HSE06": 67.4, "DD-PBE0": 68.0, "r²SCAN": 68.7, "PBEsol": 61.8}, "principal_values_in_HSE06_MHz": [181, -25.4, -16.9], "axis_of_b_in_HSE06": "-0.06 0.98 -0.20"}, {"nucleus": "¹³C", "count": 1, "role": "the defect's own", "place_Å": "0.67 0.02 0.01", "from_the_nearest_atom_with_the_most_spin_Å": 1.34, "neighbours": "1 C at 1.34 Å and 2 O at 1.36 to 1.37 Å", "spin_on_each_atom": {"HSE06": 0.004, "DD-PBE0": 0.001, "r²SCAN": -0.001, "PBEsol": 0.008}, "spin_in_its_sphere_in_HSE06": {"s": -0.006, "p": -0.017}, "isotropic_a_MHz": {"HSE06": -38.5, "DD-PBE0": -40.6, "r²SCAN": -42.9, "PBEsol": -32.2}, "core's_part_of_a_in_HSE06_MHz": 3.3, "axial_b_MHz": {"HSE06": -4.36, "DD-PBE0": -4.47, "r²SCAN": -4.54, "PBEsol": -4.24}, "principal_values_in_HSE06_MHz": [-47.2, -35.7, -32.6], "axis_of_b_in_HSE06": "-0.01 0.39 0.92"}, {"nucleus": "²⁷Al", "count": 1, "place_Å": "-1.79 1.45 0.91", "from_the_nearest_atom_with_the_most_spin_Å": 2.06, "neighbours": "5 O at 1.84 to 2.00 Å and 1 C at 2.06 Å", "spin_on_each_atom": {"HSE06": 0.046, "DD-PBE0": 0.047, "r²SCAN": 0.042, "PBEsol": 0.044}, "spin_in_its_sphere_in_HSE06": {"s": 0.007, "p": 0.016, "d": 0.009}, "isotropic_a_MHz": {"HSE06": 58.0, "DD-PBE0": 59.7, "r²SCAN": 51.8, "PBEsol": 56.6}, "axial_b_MHz": {"HSE06": 8.78, "DD-PBE0": 8.93, "r²SCAN": 8.24, "PBEsol": 8.18}, "principal_values_in_HSE06_MHz": [75.6, 49.3, 49.1], "axis_of_b_in_HSE06": "-0.54 0.65 0.54", "quadrupole_coupling_eQVzz/h_MHz": {"HSE06": -2.76, "DD-PBE0": -2.75, "r²SCAN": -2.69, "PBEsol": -2.88}, "η_in_HSE06": 0.62}, {"nucleus": "¹⁷O", "count": 1, "place_Å": "-1.02 -2.60 0.01", "from_the_nearest_atom_with_the_most_spin_Å": 2.6, "neighbours": "4 Al at 1.83 to 2.00 Å", "spin_on_each_atom": {"HSE06": 0.055, "DD-PBE0": 0.053, "r²SCAN": 0.057, "PBEsol": 0.062}, "spin_in_its_sphere_in_HSE06": {"s": 0.004, "p": 0.043}, "isotropic_a_MHz": {"HSE06": -30.7, "DD-PBE0": -31.9, "r²SCAN": -32.9, "PBEsol": -25.7}, "core's_part_of_a_in_HSE06_MHz": 6.93, "axial_b_MHz": {"HSE06": -9.03, "DD-PBE0": -8.82, "r²SCAN": -9.48, "PBEsol": -9.77}, "principal_values_in_HSE06_MHz": [-48.8, -21.7, -21.6], "axis_of_b_in_HSE06": "0.06 1.00 -0.07", "quadrupole_coupling_eQVzz/h_MHz": {"HSE06": 2.34, "DD-PBE0": 2.34, "r²SCAN": 2.24, "PBEsol": 2.22}, "η_in_HSE06": 0.54}, {"nucleus": "²⁷Al", "count": 1, "place_Å": "-1.80 -1.37 1.36", "from_the_nearest_atom_with_the_most_spin_Å": 2.23, "neighbours": "5 O at 1.83 to 1.98 Å and 1 C at 2.23 Å", "spin_on_each_atom": {"HSE06": 0.026, "DD-PBE0": 0.026, "r²SCAN": 0.024, "PBEsol": 0.025}, "spin_in_its_sphere_in_HSE06": {"s": 0.002, "p": 0.007, "d": 0.005}, "isotropic_a_MHz": {"HSE06": 20.0, "DD-PBE0": 20.2, "r²SCAN": 18.7, "PBEsol": 21.1}, "axial_b_MHz": {"HSE06": 4.76, "DD-PBE0": 4.82, "r²SCAN": 4.55, "PBEsol": 4.37}, "principal_values_in_HSE06_MHz": [29.5, 15.3, 15.2], "axis_of_b_in_HSE06": "-0.52 -0.58 0.62", "quadrupole_coupling_eQVzz/h_MHz": {"HSE06": 3.2, "DD-PBE0": 3.25, "r²SCAN": 3.01, "PBEsol": 2.95}, "η_in_HSE06": 0.5}, {"nucleus": "¹⁷O", "count": 1, "place_Å": "-0.82 2.76 0.02", "from_the_nearest_atom_with_the_most_spin_Å": 2.78, "neighbours": "4 Al at 1.86 to 1.98 Å", "spin_on_each_atom": {"HSE06": 0.036, "DD-PBE0": 0.035, "r²SCAN": 0.038, "PBEsol": 0.041}, "spin_in_its_sphere_in_HSE06": {"s": 0.002, "p": 0.028}, "isotropic_a_MHz": {"HSE06": -16.1, "DD-PBE0": -16.9, "r²SCAN": -17.5, "PBEsol": -12.4}, "core's_part_of_a_in_HSE06_MHz": 4.62, "axial_b_MHz": {"HSE06": -6.07, "DD-PBE0": -5.94, "r²SCAN": -6.49, "PBEsol": -6.6}, "principal_values_in_HSE06_MHz": [-28.2, -10.0, -9.95], "axis_of_b_in_HSE06": "0.15 0.99 0.09", "quadrupole_coupling_eQVzz/h_MHz": {"HSE06": 2.3, "DD-PBE0": 2.31, "r²SCAN": 2.18, "PBEsol": 2.09}, "η_in_HSE06": 0.57}, {"nucleus": "¹⁷O", "count": 1, "place_Å": "1.42 -1.12 0.08", "from_the_nearest_atom_with_the_most_spin_Å": 2.36, "neighbours": "1 C at 1.37 Å and 3 Al at 2.00 to 2.16 Å", "spin_on_each_atom": {"HSE06": 0.029, "DD-PBE0": 0.029, "r²SCAN": 0.03, "PBEsol": 0.029}, "spin_in_its_sphere_in_HSE06": {"s": 0.002, "p": 0.024}, "isotropic_a_MHz": {"HSE06": -14.7, "DD-PBE0": -15.2, "r²SCAN": -15.8, "PBEsol": -12.8}, "core's_part_of_a_in_HSE06_MHz": 4.04, "axial_b_MHz": {"HSE06": -6.25, "DD-PBE0": -6.26, "r²SCAN": -6.43, "PBEsol": -6.11}, "principal_values_in_HSE06_MHz": [-27.2, -9.24, -7.6], "axis_of_b_in_HSE06": "0.88 -0.39 -0.29", "quadrupole_coupling_eQVzz/h_MHz": {"HSE06": -8.73, "DD-PBE0": -8.84, "r²SCAN": -8.62, "PBEsol": -8.13}, "η_in_HSE06": 0.27}, {"nucleus": "¹⁷O", "count": 1, "place_Å": "1.34 1.21 0.03", "from_the_nearest_atom_with_the_most_spin_Å": 2.36, "neighbours": "1 C at 1.36 Å and 3 Al at 1.93 to 2.23 Å", "spin_on_each_atom": {"HSE06": 0.022, "DD-PBE0": 0.022, "r²SCAN": 0.023, "PBEsol": 0.022}, "spin_in_its_sphere_in_HSE06": {"s": 0.002, "p": 0.017}, "isotropic_a_MHz": {"HSE06": -15.9, "DD-PBE0": -16.4, "r²SCAN": -16.4, "PBEsol": -13.9}, "core's_part_of_a_in_HSE06_MHz": 2.79, "axial_b_MHz": {"HSE06": -5.13, "DD-PBE0": -5.15, "r²SCAN": -5.23, "PBEsol": -4.95}, "principal_values_in_HSE06_MHz": [-26.1, -11.8, -9.7], "axis_of_b_in_HSE06": "0.84 0.43 0.34", "quadrupole_coupling_eQVzz/h_MHz": {"HSE06": -8.8, "DD-PBE0": -8.91, "r²SCAN": -8.69, "PBEsol": -8.19}, "η_in_HSE06": 0.26}], "agreement_between_methods": {"about": "Each is against HSE06. The overlap is 1 − Σ|s − s′|/Σ(|s| + |s′|) over all atoms, and is 1 where their spins are the same. The counts and the mean are over the shells above that have a principal value of 5 MHz or more in HSE06, and the mean is of the changes' sizes, in the principal value whose axis lies nearest to that of HSE06's largest.", "DD-PBE0": {"overlap_of_the_atoms'_spins": 0.99, "shells_with_the_same_sign_of_a": "8 of 8", "same_strongest_shell": true, "mean_change_in_the_largest_principal_value_percent": 2}, "r²SCAN": {"overlap_of_the_atoms'_spins": 0.98, "shells_with_the_same_sign_of_a": "8 of 8", "same_strongest_shell": true, "mean_change_in_the_largest_principal_value_percent": 10}, "PBEsol": {"overlap_of_the_atoms'_spins": 0.94, "shells_with_the_same_sign_of_a": "8 of 8", "same_strongest_shell": true, "mean_change_in_the_largest_principal_value_percent": 8}}, "host_crystal": {"space_group": "R-3c", "primitive_cell_Å": ["-4.7596 0.0000 0.0000", "2.3798 -4.1219 0.0000", "-2.3798 1.3740 4.3321"], "supercell_matrix": [[-2, -3, -1], [0, 2, -1], [3, 0, -1]], "nearest_image_Å": 12.7}, "run_times": ["a rough start in PBEsol or PBEsol+U, an HSE06 relaxation, and the couplings in HSE06 and then in the three other methods, in VASP (190 atoms): 4,717 s on 16 vCPUs (AMD EPYC)."]}